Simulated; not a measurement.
{"formula": "Tl2NiSnO6", "space_group": "C2", "property": "magnetic ground state among collinear orders", "method": {"name": "r²SCAN+U (U = 2.4 eV on Ni)", "program": "dft", "known_error": "On oxides and halides with a U in our tests, it told rightly whether a magnet has a net moment or is an antiferromagnet in 158 of 184, missed measured ordered moments by 0.3 μB on average, and gave an order to 10 of 11 that really have none. Its competing phases and elements may have used any of our builds. Put on one zero, their energies agreed within 0.13 meV per atom in nine of ten, but about one magnetic run in fifty ended in another state."}, "notes": ["The moments are spins alone, and a site's is that within a sphere whose radius is about 0.4 of its atom's shortest bond.", "A label such as O2 counts that element's sites, in the structure's order.", "The values with spin–orbit coupling rest on a further run, with no atom moved and the spins started along c. All the others leave it out.", "In our tests on oxides of divalent Mn or Ni, the gap in r²SCAN with a U was mostly too narrow, by up to 1.8 eV."], "caution": "Some of these results are doubtful; see the notes after them.", "structure": {"cell": {"a": 9.671, "b": 5.601, "c": 5.385, "beta": 122.9}, "sites": [["Tl", "4c", 0.2499, 0, 0.2201], ["Ni", "2a", 0, 0.4874, 0], ["Sn", "2b", 0, 0.987, 0.5], ["O", "4c", 0.0759, 0.2402, 0.8231], ["O", "4c", 0.0764, 0.7378, 0.8302], ["O", "4c", 0.2435, 0.9675, 0.6034]], "relaxed_in": "r²SCAN+U (U = 2.4 eV on Ni)", "starting_structure": "a calculated one from the Alexandria database"}, "values": {"magnetic_order": "antiferromagnetic", "kind_of_order_is_decided_in_this_method": true, "net_moment_μB_per_formula_unit": 0.0, "site_moments_μB": {"Ni": [1.7, -1.7], "O2": [0.03, -0.03], "O3": [0.03, -0.03]}, "with_spin_orbit": {"sizes_of_spin_moments_μB": {"Ni": 1.7}}, "without_it_on_the_same_k_points": {"sizes_of_spin_moments_μB": {"Ni": 1.7}}, "list_of_orders": [{"order": "the ground state's order (spins opposed in all of the Ni–Ni pairs at 5.39 Å, 2/3 at 5.59 Å and half at 5.65 Å)", "energy_meV_per_magnetic_atom": -5.1}, {"order": "spins opposed in none of the Ni–Ni pairs at 5.39 Å, 2/3 at 5.59 Å and half at 5.65 Å", "energy_meV_per_magnetic_atom": -4.8}, {"order": "spins opposed in none of the Ni–Ni pairs at 5.39 Å, 2/3 at 5.59 Å and all at 5.65 Å", "energy_meV_per_magnetic_atom": -1.5}, {"order": "spins opposed in all of the Ni–Ni pairs at 5.39 Å, 2/3 at 5.59 Å and none at 5.65 Å", "energy_meV_per_magnetic_atom": -1.4}, {"order": "parallel spins", "energy_meV_per_magnetic_atom": 0}]}, "ground_state": {"method": "r²SCAN+U", "program": "dft", "energy_above_hull_meV_per_atom": 52}, "notes_on_the_results": {"notes": ["By their coarse meshes of k-points, the list's energies can be several meV off.", "Spins are opposed in all of the Ni–Ni pairs at 5.38 Å and in 2/3 at 5.59 Å. The spins form alternating (1 1 −1) layers, 3.9 Å apart.", "This is the lowest state found from seven collinear starts. The list's distances and energies, per Ni, are from rougher runs with fewer k-points, on the structure relaxed from parallel spins. With the two compared states relaxed and with the full k-points, this state lies 5.5 meV per Ni below parallel spins. The list leaves out further states, from +0.9 up.", "The electrons with a U may settle in several states, and this is the lowest that a search found in this cell."]}}